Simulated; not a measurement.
{"formula": "Sr5CaTe6", "space_group": "C2/m", "property": "Seebeck coefficient against doping and temperature", "of": {"carriers": "electrons"}, "method": {"name": "Boltzmann equation at a constant relaxation time, on r²SCAN's bands with spin–orbit coupling and without rVV10", "program": "The DFT code and BoltzTraP2 26.3.1", "known_error": "In our only tests with gaps over 1 eV in r²SCAN, on three oxides and TiCoSb, whose gaps reach 2.2 eV, it fell short of all 14 measured coefficients, typically by a third."}, "notes": ["BoltzTraP2 interpolated the bands from 409 k-points that symmetry leaves distinct, and misses further points near the edges by about 2 meV.", "Each mass is that of one parabolic band with as many electrons and the same conductivity or Seebeck coefficient.", "The values without an axis are for grains of all orientations side by side. In so low a symmetry the axes are the conductivity's principal ones, which are found anew at each doping and temperature.", "While one sign of carrier conducts, the coefficient depends on how the relaxation time changes with energy, and not on its length. The second set of values has scattering in proportion to the density of states, which in doped crystals missed measurements by more, nearly always falling short, and sometimes had the wrong sign.", "The highest power factor is sought among the dopings of 10¹⁷ to 10²¹ per cm³ that give the coefficient the carriers' own sign, and leave the Fermi level within 0.5 eV of the gap.", "Doping only moves the Fermi level in the static crystal's bands, which is crude at 10²¹ per cm³. Phonon drag and polarons are left out, and whether the crystal can be so doped or so heated isn't calculated.", "The remaining notes are on the crystal's structure and ground state.", "The gap in r²SCAN+rVV10 is typically 20 to 30% too narrow, by our tests.", "With spin–orbit coupling a gap in r²SCAN+rVV10 is usually too narrow, so it needn't be nearer the real one than the gap without."], "caution": "Some of these results are doubtful; see the notes after them.", "structure": {"cell": {"a": 8.102, "b": 14.033, "c": 8.101, "beta": 109.48}, "sites": [["Sr", "2a", 0, 0, 0], ["Sr", "4g", 0, 0.3318, 0], ["Sr", "4h", 0, 0.1662, 0.5], ["Ca", "2d", 0, 0.5, 0.5], ["Te", "4i", 0.2561, 0, 0.7462], ["Te", "8j", 0.2449, 0.3368, 0.7455]], "relaxed_in": "r²SCAN+rVV10", "starting_structure": "a calculated one from the Alexandria database"}, "values": {"net_doping_per_cm3": [1e+18, 1e+19, 1e+20, 1e+21], "seebeck_coefficient_microvolt_per_K": {"300 K": [-482, -287, -116, -25], "600 K": [-572, -375, -187, -53], "900 K": [-624, -427, -234, -78]}, "seebeck_coefficient_with_scattering_by_density_of_states_microvolt_per_K": {"300 K": [-433, -240, -82, -12], "600 K": [-524, -328, -145, -29], "900 K": [-576, -378, -189, -46]}, "seebeck_coefficient_by_axis_microvolt_per_K": {"best conducting": {"300 K": [-482, -287, -116, -30], "600 K": [-574, -376, -189, -58], "900 K": [-628, -430, -238, -82]}, "second": {"300 K": [-482, -287, -116, -19], "600 K": [-573, -376, -188, -46], "900 K": [-624, -426, -234, -74]}, "third": {"300 K": [-483, -288, -115, -25], "600 K": [-571, -373, -185, -52], "900 K": [-622, -424, -231, -79]}}, "conductivity_over_relaxation_time_1e18_per_ohm_m_s": {"300 K": [0.077, 0.77, 7.5, 64], "600 K": [0.075, 0.74, 7.3, 63], "900 K": [0.072, 0.72, 7.1, 62]}, "conductivity_over_relaxation_time_by_axis_1e18_per_ohm_m_s": {"best conducting": {"300 K": [0.078, 0.77, 7.6, 69], "600 K": [0.075, 0.75, 7.4, 68], "900 K": [0.073, 0.73, 7.2, 67]}, "second": {"300 K": [0.077, 0.77, 7.5, 64], "600 K": [0.075, 0.75, 7.3, 62], "900 K": [0.072, 0.72, 7.1, 61]}, "third": {"300 K": [0.077, 0.77, 7.5, 60], "600 K": [0.074, 0.74, 7.2, 59], "900 K": [0.07, 0.7, 6.9, 58]}}, "undoped_seebeck_coefficient_microvolt_per_K": {"900 K": -295}, "undoped_seebeck_coefficient_with_scattering_by_density_of_states_microvolt_per_K": {"900 K": -215}, "undoped_seebeck_coefficient_by_axis_microvolt_per_K": {"best conducting": {"900 K": -304}, "second": {"900 K": -297}, "third": {"900 K": -283}}, "undoped_conductivity_over_relaxation_time_1e18_per_ohm_m_s": {"900 K": 0.0001}, "undoped_conductivity_over_relaxation_time_by_axis_1e18_per_ohm_m_s": {"best conducting": {"900 K": 0.0001}, "second": {"900 K": 0.0001}, "third": {"900 K": 0.0001}}, "undoped_carriers_of_each_sign_per_cm3": {"900 K": 900000000000000.0}, "fermi_level_above_the_conduction_band_bottom_eV": {"300 K": [-0.08, -0.02, 0.08, 0.37], "600 K": [-0.22, -0.09, 0.05, 0.36], "900 K": [-0.37, -0.19, 0.01, 0.35]}, "conductivity_mass_in_electron_masses": {"300 K": [0.36, 0.37, 0.37, 0.44], "600 K": [0.38, 0.38, 0.38, 0.45], "900 K": [0.39, 0.39, 0.4, 0.45]}, "seebeck_mass_in_electron_masses": {"300 K": [0.92, 0.92, 0.93, 0.83], "600 K": [0.92, 0.92, 0.93, 0.89], "900 K": [0.92, 0.92, 0.92, 0.91]}, "highest_power_factor_over_relaxation_time_1e10_W_per_m_K2_s": {"300 K": 10, "600 K": 27, "900 K": 47}, "doping_at_that_power_factor_per_cm3": {"300 K": 7e+19, "600 K": 2e+20, "900 K": 3e+20}, "seebeck_coefficient_at_that_power_factor_microvolt_per_K": {"300 K": -135, "600 K": -141, "900 K": -147}, "gap_of_these_bands_eV": 1.82}, "ground_state": {"method": "r²SCAN+rVV10", "program": "dft", "energy_above_hull_meV_per_atom": 6, "magnetic_order": "none"}, "notes_on_the_results": {"notes": ["The bands have a gap of 1.82 eV, against a gap of 2.09 eV without spin–orbit coupling.", "Within 0.3 eV of their bottom, the conduction bands have minima at the zone-boundary point k = (0, 1, 0) (one valley) and at the zone-boundary point k = (0.5, 0.5, −0.5) (2 valleys). Here k is in the reciprocal axes of the conventional cell. Valleys with a barrier of under 15 meV between them count as one.", "The undoped values hang on the gap, and the coefficient above all on the assumption that electrons and holes have the same relaxation time. At 900 K they hold only for a perfect crystal, since a real one's defects can outnumber so few carriers. At 900 K the coefficient can be tens of μV/K off, since the sums count no state over 18 kT from the Fermi level. At 300 and 600 K the gap is too wide for the sums to give them."]}, "run_times": {"this_property": ["r²SCAN single point, 2 runs (12 atoms): 16 s (3×3×3 k-mesh) and 33 s (96 k-points) on 4 vCPUs (AMD EPYC).", "r²SCAN single point with band energies, 2 runs (12 atoms, 3×3×3 k-mesh): 16 s (bands at 72 k-points) and 17 s (bands at 75 k-points) on 16 vCPUs (AMD EPYC).", "r²SCAN+SOC single point with band energies, 4 runs (12 atoms, 3×3×3 k-mesh): from 31 s (bands at 33 k-points) to 88 s (bands at 159 k-points) on 16 vCPUs (AMD EPYC), summing to 4.3 min.", "BoltzTraP2, band interpolation and Boltzmann transport (12 atoms, 10 bands, 409 irreducible k-points): 4 s on 4 vCPUs (Intel Xeon).", "BoltzTraP2, band interpolation and search for valleys (12 atoms, 10 bands, 409 irreducible k-points): 2 s on 4 vCPUs (Intel Xeon).", "Together these used 82 vCPU-minutes."]}}